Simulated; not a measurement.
{"formula": "PbBr2", "space_group": "Pnma", "property": "relaxed structure and ground state", "method": {"name": "PBE0", "program": "dft", "in_general": "The crystal is relaxed with density functional theory in a plane-wave PAW code, using PBE0, a hybrid functional with a quarter of exact exchange, with spin. DFT starts from a learned potential's guess (PET-MAD or PET-OMat) where that lies near the starting structure, and from the starting structure too where the guess goes far. A few collinear magnetic orders are tried wherever a moment survives, and the relaxation keeps the starting symmetry unless such an order lowers it. All this is at 0 K, for perfectly ordered crystals, without zero-point energy, spin–orbit coupling, a Hubbard U or long-range dispersion forces. Here r²SCAN relaxes each crystal first and searches its magnetic orders. PBE0 then relaxes it again on a coarser k-mesh, and its energy is corrected to the usual mesh by the change that r²SCAN shows between the two. In HSE06, where we tested it, that leaves an error of about 2 meV per atom in an insulator, and up to 20 in a metal. Where both functionals give a crystal no moments and a gap of over 0.15 eV, and r²SCAN shows that the coarser mesh displaces its structure, that is corrected in the same way.", "caveats": ["Spin–orbit coupling, which is left out, may narrow this gap. In our tests on 186 insulators with lead, pooled over methods from PBE and r²SCAN to hybrids and G₀W₀, it took 0.3 eV off the gap in the median, and up to 1.4."]}, "values": {"volume_Å3_per_atom": 33.07, "density_g_per_cm3": 6.14, "formation_energy_eV_per_atom": -1.004, "band_gap_eV": 4.62, "least_direct_gap_eV": 4.79, "magnetic_order": "none"}, "structure": {"cell": {"a": 8.204, "b": 4.701, "c": 10.29}, "sites": [["Pb", "4c", 0.2329, 0.25, 0.0639], ["Br", "4c", 0.0035, 0.25, 0.8502], ["Br", "4c", 0.1404, 0.25, 0.4097]], "relaxed_in": "PBE0", "starting_structure": "a measured one from the Crystallography Open Database", "before_relaxation": {"space_group": "Pnma", "cell": {"a": 8.068, "b": 4.767, "c": 9.466}, "sites": [["Pb", "4c", 0.235, 0.25, 0.087], ["Br", "4c", 0.02, 0.25, 0.83], ["Br", "4c", 0.14, 0.25, 0.43]]}}, "measured": ["Measured at an unlisted temperature: a = 8.068 Å, b = 4.767 Å and c = 9.466 Å (Wyckoff, Crystal Structures, volume 1, 1963; COD 9009196). The relaxed volume is 9.0% larger. In the measured cell, the relaxed fractional coordinates put every atom within 0.24 Å of its measured place."], "notes_on_the_results": {"notes": ["Relaxed PbBr₂: space group Pnma, 12 atoms in the primitive cell, 33.07 Å³ per atom, 6.14 g/cm³", "Neighbours: Pb has 6 Br at 2.90 to 3.35 Å [1 more Br at 3.64 Å]. Br1 has 3 Pb (1 at 2.90 and 2 at 3.17 Å). Br2 has 3 Pb (2 at 3.02 and 1 at 3.35 Å).", "The strongest bonds, judged by their lengths, form layers, and the shortest contact between those is Pb–Br at 3.64 Å.", "Formation energy: −1.004 eV per atom, from fcc Pb (space group Fm-3m) and solid Br₂ (space group Cmce).", "Magnetism: no moments.", "r²SCAN had relaxed the crystal to 31.56 Å³ per atom.", "Band gap (PBE0): 4.62 eV, indirect, from the zone-boundary point k = (0, 0.5, 0.5) to the zone-boundary point k = (0.5, 0, 0.5). The least direct gap is 4.79 eV, at a point near k = (0.38, 0, 0.38). Spin–orbit coupling, which is left out, may narrow this gap. In our tests on 186 insulators with lead, pooled over methods from PBE and r²SCAN to hybrids and G₀W₀, it took 0.3 eV off the gap in the median, and up to 1.4. On this structure r²SCAN's gap is 3.47 eV, from a point near k = (0, 0.33, 0) to the zone-boundary point k = (0.5, 0, 0.5), and its least direct gap is 3.62 eV. Here k is in the reciprocal axes of the conventional cell."]}, "run_times": {"this_calculation": ["r²SCAN single point, 3 runs (12 atoms): from 3 s (8 k-points) to 8 s (45 k-points, spin-polarised) on 4 vCPUs (AMD EPYC), summing to 17 s.", "r²SCAN relaxation (12 atoms, 45 k-points, 7 steps): 12 s on 4 vCPUs (AMD EPYC).", "r²SCAN relaxation (12 atoms, 108 k-points, 2 steps): 4 s on 16 vCPUs (AMD EPYC).", "PBE0 relaxation (12 atoms, 8 k-points, 7 steps): 47 s on 16 vCPUs (AMD EPYC).", "r²SCAN single point with band energies (12 atoms, 45 k-points, bands at 56 k-points): 6 s on 16 vCPUs (AMD EPYC).", "r²SCAN single point with band energies, 3 runs (12 atoms, 45 k-points): from 6 s (bands at 17 k-points) to 7 s (bands at 10 k-points) on 4 vCPUs (AMD EPYC), summing to 20 s.", "PBE0 single point with band energies (12 atoms, 16 k-points, bands at 6 k-points): 23 s on 16 vCPUs (AMD EPYC).", "Together these used 25 vCPU-minutes."]}}